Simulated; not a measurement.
{"property": "capture of carriers at a defect's level", "host": "silicon", "formula": "Si", "space_group": "Fd-3m", "defect": "Ga on a site of Si next to In on a site of Si", "symbol": "Ga_Si–In_Si", "level": "(0/-1)", "series": ["Capture at the levels of Ga_Si–In_Si in silicon", "Capture at the (0/-1) level of Ga_Si in silicon, alone and with a neighbouring defect", "Capture at the (0/-1) level of In_Si in silicon, alone and with a neighbouring defect"], "method": "Every value is calculated by DFT, and not measured, in our plane-wave PAW DFT code. Each is under its method's name: the screened hybrid HSE06; DD-r²SCAN, which is r²SCAN with a share of 1/ε∞ = 0.089 of unscreened exact exchange; the middle-range hybrid HISS; or plain r²SCAN, whose gap is too narrow. The cell has 216 sites, on r²SCAN's lattice, with a shifted 2×2×2 k-mesh and smooth cutoffs centred on 300 eV (HSE06 and HISS) and 360 eV (DD-r²SCAN and r²SCAN). Each charge's start came from a search of many sites, shapes and spins in r²SCAN and HSE06, on an earlier build. HSE06 relaxed those starts. To find two states that a downhill path joins, one charge's structure is then given the other charge and relaxed. Each method relaxed both states at those spins, and followed each along the line through the minima, with closed shells kept unpolarised. Lower electronic states were searched for at both minima's structures, and not at the other points. The points take a looser SCF tolerance than the default, which moved a test's energy by under 0.2 meV. Where the carrier leaves its orbital on the defect, the difference of the two curves is extended as a straight line. Levels have Kumagai and Oba's correction (Phys. Rev. B 89, 195205), and count from that method's own band edges. Cross-sections follow Alkauskas, Yan and Van de Walle (Phys. Rev. B 90, 075202), on each method's anharmonic curves. All take HSE06's electron–phonon coupling with the bands within 26 meV of the edge, uncorrected for the cell's charge, and a point charge's Sommerfeld factor at HSE06's harmonic mean mass. That analysis is by our own code. There is no spin–orbit coupling, dispersion term, vibrational entropy or narrowing of the gap by vibrations.", "lab_check": {"result": "This kind missed most of the marks that were set before it was compared with measurements. Only its levels passed. The figures are HSE06's, mostly for Si, Ge and GaN, and no gate oxide or silicon nitride was checked.", "levels": "Passed in HSE06 and DD-r²SCAN, and missed in the other two. 55 of 57 were found, and missed by 0.13 eV on average (10% of the gap), and by up to 0.67. DD-r²SCAN's missed by 0.13, HISS's by 0.18 and r²SCAN's by 0.28. Differences within a host missed by 0.14 eV, which is 90% of their mean size, though those over 0.2 eV had the right sign in 93% of pairs. The only three in oxides (Ga₂O₃ and ZnO) were all about 0.4 eV too shallow (34 to 71% of their depth). HSE06's gaps of GaN and AlN are 8% too narrow, and the other hybrids' 5 to 16% too wide. Oxides' gaps may be further off.", "relaxation_energies": "Missed. 20 were too large by 0.17 eV on average (53% of the measured mean), as an offset and not a factor, and the other hybrids' were larger still. In GaN about 0.07 eV of that comes from how the measured ones are defined. Changes within a host were good to 28%, and those over 0.1 eV had the right sign in 96% of pairs. Ten phonon energies were 37% too low, largely as they leave out the ions beyond the cell.", "light": "Missed. All 16 energies were too low, by 0.45 eV on average (17%; DD-r²SCAN's missed by 12% and HISS's by 11%) and by up to 1.3 in ZnO, though changes over 0.2 eV within a host all had the right sign. Ten widths in GaN were within 11% on average, but their order was unreliable.", "cross_sections": "Missed badly. 30 of 44 got a value. The 16 that release under three times their relaxation energy were off by a median factor of 10, and by up to 10⁵. The other 14 were off by a median factor of about 6,000, and by up to 10¹⁰ or more, nearly all too low, as were all 7 at attractive centres.", "barriers": "Missed. The cross-sections' own had a value for only 11, which missed by 0.02 eV on average, or as much as their size. Of the 16 classical barriers on the curves, 8 were under 0.1 eV, and the rest were 0.12 to 2.3 eV. So a high barrier or a small cross-section here doesn't show that the real capture is slow."}, "known_error": "A random sample, of 69 levels of 25 defects, was repeated in HSE06 in a cell about twice as large, at one k-point. In gaps over 2 eV the levels moved by 0.3% of the gap on average, the relaxation energies by 1.5% of their mean and the barriers by 5% of theirs. In narrower gaps those were 1.3%, 7% and 27%, the last mostly in a few cases. Cross-sections typically moved under twofold, but at worst by over 10⁵ (in Ge). By the later, fuller set of those repeats, about one in nine distances between the minima, and one in seven Huang–Rhys factors, moved by 10% or more. Searching 26 crossings in all coordinates changed their barriers by about 20% of their mean, and lowered 5 by over 0.1 eV. In a small cell, VASP's HSE06 repeated 172 sums of the two relaxation energies to 0.3% of their mean in the wider gaps, and to 0.5% in the narrower. In one more it ended in another electronic state, and was 55% higher. A barrier that rests on an extended curve is rough. Searching 61 defects again, with three times the random moves, found a lower state at 7 of their 183 stable charges (4%).", "definitions": "Q is the mass-weighted distance along the straight line from the higher charge's minimum (x = 0) to the lower's (x = 1). A charge's relaxation energy is its energy at the other's structure above its own minimum. Its phonon energy is from the cell's curvature along Q about that minimum, and its Huang–Rhys factor counts the phonons in its relaxation. A barrier on the curves is the least classical energy at which the two states meet, with the carrier at its band's edge. Tunnelling or a crossing off the line can make a real activation energy far lower, and a repulsive centre's field adds to it. Marcus's is (released − λ)²/4λ, for the mean relaxation energy λ, where the two are within twofold. A capture is inverted if it releases more than the final charge's relaxation energy. Light's energies are vertical ones, between the level and that band's edge. They're given where they lie in the gap and both charges keep the carrier on the defect, and don't show that it glows. A width is at half height, for a Gaussian. It takes one vibration along the line for all those in the cell, and so is narrower than they would give wherever soft and stiff ones both take part. A cross-section is for direct capture by many phonons alone, into one final structure, and is the coefficient over √(3kT/m), with the density-of-states mass. It leaves out capture through excited or hydrogen-like states, other vibrations, Auger capture and light, so a real one can be far larger. The carrier is taken to be in its band, though many oxides trap holes by themselves. A host's atom between the sites, with an empty site beside it, has sometimes just swung aside by about 1 Å, with its bonds whole. A small v is a vacancy.", "notes_with_values_in_HSE06_unless_they_name_another_method": ["Some of these results are doubtful; see the notes after them."], "band_gap_eV": {"HSE06": 1.14, "DD-r²SCAN": 1.15, "HISS": 1.42, "r²SCAN": 0.77}, "level_above_valence_band_eV": {"HSE06": 0.66, "DD-r²SCAN": 0.58, "HISS": 0.8, "r²SCAN": 0.41}, "distance_between_the_minima_u½Å": {"HSE06": 2.41, "DD-r²SCAN": 2.21, "HISS": 2.67, "r²SCAN": 1.87}, "longest_move_of_an_atom_Å": {"HSE06": 0.17, "DD-r²SCAN": 0.15, "HISS": 0.2, "r²SCAN": 0.12}, "states": [{"charge": 0, "net_spin_μB": 0, "structure_in_HSE06": "One Ga lies 0.42 Å from a 4-fold site of Si, with 3 Si at 2.36 Å and 1 In at 3.02 Å. One In lies on a 4-fold site of Si, with 3 Si at 2.51 Å and 1 Ga at 3.02 Å. Those two atoms are 3.02 Å apart.", "relaxation_energy_eV": {"HSE06": 0.2, "DD-r²SCAN": 0.17, "HISS": 0.24, "r²SCAN": 0.13}, "phonon_energy_meV": {"HSE06": 16, "DD-r²SCAN": 16, "HISS": 16, "r²SCAN": 17}, "Huang_Rhys_factor": {"HSE06": 12.0, "DD-r²SCAN": 10.0, "HISS": 15.0, "r²SCAN": 7.6}}, {"charge": -1, "net_spin_μB": 1, "structure_in_HSE06": "One Ga lies on a 4-fold site of Si, with 3 Si at 2.36 Å and 1 In at 2.70 Å. One In lies on a 4-fold site of Si, with 3 Si at 2.51 to 2.52 Å and 1 Ga at 2.70 Å. Those two atoms are 2.70 Å apart.", "relaxation_energy_eV": {"HSE06": 0.24, "DD-r²SCAN": 0.23, "HISS": 0.3, "r²SCAN": 0.17}, "phonon_energy_meV": {"HSE06": 21, "DD-r²SCAN": 22, "HISS": 21, "r²SCAN": 22}, "Huang_Rhys_factor": {"HSE06": 12.0, "DD-r²SCAN": 10.0, "HISS": 14.0, "r²SCAN": 7.9}}], "electron_capture": {"reaction": "Ga_Si–In_Si(0) + e⁻ → Ga_Si–In_Si(-1)", "centre": "neutral", "energy_released_eV": {"HSE06": 0.48, "DD-r²SCAN": 0.57, "HISS": 0.62, "r²SCAN": 0.37}, "barrier_rests_on_an_extended_curve_in": "HSE06, DD-r²SCAN, HISS and r²SCAN", "barrier_on_the_curves_eV": {"HSE06": 0.05, "DD-r²SCAN": 0.11, "HISS": 0.08, "r²SCAN": 0.04}, "Marcus's_barrier_eV": {"HSE06": 0.07, "DD-r²SCAN": 0.17, "HISS": 0.11, "r²SCAN": 0.08}, "emitted_light_eV": {"HSE06": 0.23, "DD-r²SCAN": 0.34, "HISS": 0.32, "r²SCAN": 0.19}, "its_width_at_0_K_eV": {"HSE06": 0.15, "DD-r²SCAN": 0.16, "HISS": 0.17, "r²SCAN": 0.14}, "absorbed_light_that_frees_the_carrier_eV": {"HSE06": 0.67, "DD-r²SCAN": 0.74, "HISS": 0.86, "r²SCAN": 0.5}, "direct_multiphonon_cross_section_at_300_K_cm²": {"HSE06": 1.4e-16, "DD-r²SCAN": 2e-17, "HISS": 5.7e-17, "r²SCAN": 1.3e-16}, "its_range_among_the_hybrids_in_decades": 0.8, "in_HSE06": {"coupling_eV_per_u½Å": 0.0032, "coupling_taken_at": "Ga_Si–In_Si(-1)", "Sommerfeld_factor_at_300_K": 1.0, "coefficient_at_300_K_cm³_per_s": 2.8e-09, "cross_section_cm²": {"150 K": 6.1e-17, "450 K": 1.7e-16}, "its_activation_energy_near_300_K_eV": 0.02}}, "hole_capture": {"reaction": "Ga_Si–In_Si(-1) + h⁺ → Ga_Si–In_Si(0)", "centre": "attractive", "energy_released_eV": {"HSE06": 0.66, "DD-r²SCAN": 0.58, "HISS": 0.8, "r²SCAN": 0.41}, "barrier_rests_on_an_extended_curve_in": "HSE06, DD-r²SCAN, HISS and r²SCAN", "barrier_on_the_curves_eV": {"HSE06": "0.5 to over 2.5, by where the extension begins", "DD-r²SCAN": "0.5 to 0.9, by where the extension begins", "HISS": "0.6 to 1.6, by where the extension begins", "r²SCAN": "0.2 to over 2.5, by where the extension begins"}, "Marcus's_barrier_eV": {"HSE06": 0.22, "DD-r²SCAN": 0.19, "HISS": 0.26, "r²SCAN": 0.11}, "emitted_light_eV": {"HSE06": 0.47, "DD-r²SCAN": 0.41, "HISS": 0.56, "r²SCAN": 0.28}, "its_width_at_0_K_eV": {"HSE06": 0.13, "DD-r²SCAN": 0.12, "HISS": 0.14, "r²SCAN": 0.11}, "absorbed_light_that_frees_the_carrier_eV": {"HSE06": 0.91, "DD-r²SCAN": 0.81, "HISS": 1.1, "r²SCAN": 0.58}, "no_cross_section": "The curves give none."}, "agreement_between_methods": {"the_level_lies": {"in the gap's upper half": "HSE06, DD-r²SCAN, HISS and r²SCAN"}, "the_electron's_capture_is": {"inverted": "HSE06, DD-r²SCAN, HISS and r²SCAN"}, "the_hole's_capture_is": {"inverted": "HSE06, DD-r²SCAN, HISS and r²SCAN"}, "range_of_λ_among_the_hybrids_as_percent_of_its_mean": 32}, "atoms_in_HSE06": {"orbital_that_takes_the_carrier": "By Löwdin's projections at x = 0.5 and one k-point, which can make like atoms differ, it has 27% on Ga1 (mostly p) and 24% on In1 (mostly p), and 8% on the half of the atoms that is furthest from the defect.", "bonds_and_near_distances_that_change_most_Å_from_0_to_-1": ["Ga1–In1 3.023 → 2.702", "Si7–Si2 2.377 → 2.351", "Si9–Si3 2.377 → 2.351", "Si1–Si8 2.376 → 2.351", "Si5–Si10 2.366 → 2.343", "Si11–Si6 2.366 → 2.343"], "columns": "atom | place at x = 0, in Å from the defect's middle | move to x = 1, in Å | moments at x = 0 and 1, in μB", "nearest_atoms": ["Ga1 | 0.87 -0.87 -0.87 | -0.09 0.09 0.09 | 0.00 0.23", "In1 | -0.87 0.87 0.87 | 0.10 -0.10 -0.10 | 0.00 0.23", "Si1 | 2.02 -2.02 0.84 | 0.01 -0.01 -0.04 | 0.00 0.03", "Si2 | 2.02 0.84 -2.02 | 0.01 -0.04 -0.01 | 0.00 0.03", "Si3 | -0.84 -2.02 -2.02 | 0.04 -0.01 -0.01 | 0.00 0.03", "Si4 | -2.18 2.18 -0.82 | 0.00 0.00 0.05 | 0.00 0.03", "Si5 | 0.82 2.18 2.18 | -0.05 0.00 0.00 | 0.00 0.03", "Si6 | -2.18 -0.82 2.18 | 0.00 0.05 0.00 | 0.00 0.03", "Si7 | 3.35 -0.60 -3.35 | 0.01 0.00 -0.01 | 0.00 0.03", "Si8 | 3.35 -3.35 -0.60 | 0.01 -0.01 0.00 | 0.00 0.03", "Si9 | 0.60 -3.35 -3.35 | 0.00 -0.01 -0.01 | 0.00 0.03", "Si10 | -0.70 3.46 3.46 | 0.00 0.01 0.01 | 0.00 0.02", "Si11 | -3.46 0.70 3.46 | -0.01 0.00 0.01 | 0.00 0.02"]}, "curves_in_HSE06": {"columns": "x | Q in u½Å | the cell's energy in eV above its own minimum, of Ga_Si–In_Si(0) | of Ga_Si–In_Si(-1). Brackets mark a point that the curve leaves out, as one charge's electrons are changing their state there or before it, and a dash one that wasn't obtained.", "points": ["-3.78 | -9.11 | 2.601 | –", "-2.79 | -6.72 | 1.405 | –", "-1.83 | -4.42 | 0.602 | (1.278)", "-0.86 | -2.08 | 0.135 | (0.701)", "0.00 | 0.00 | 0.000 | 0.244", "0.25 | 0.60 | 0.011 | 0.145", "0.50 | 1.21 | 0.047 | 0.068", "0.75 | 1.81 | 0.107 | 0.018", "1.00 | 2.41 | 0.197 | 0.000", "1.71 | 4.12 | 0.647 | 0.186", "2.23 | 5.37 | (1.217) | 0.662", "2.68 | 6.47 | (1.978) | 1.465", "3.11 | 7.49 | – | 2.618"]}, "host_crystal": {"primitive_cell_Å": ["0.0000 2.7221 -2.7221", "-2.7221 -2.7221 0.0000", "0.0000 2.7221 2.7221"], "supercell_matrix": [[-3, -6, -3], [-3, 0, 3], [-3, 0, -3]], "nearest_image_Å": 16.3, "means_over_directions_in_HSE06": {"optical_permittivity": 11.22, "static_permittivity": 11.2}, "masses_of_one_band_and_valley_in_HSE06": {"electron": {"density_of_states": 0.32, "harmonic_mean": 0.26}, "hole": {"density_of_states": 0.57, "harmonic_mean": 0.22}}}, "notes_on_the_results": {"notes_with_values_in_HSE06_unless_they_name_another_method": ["In HSE06, HISS and r²SCAN the range of the hole's barrier includes an extension from a point at which two orbitals seem to mix, which tends to be too high."]}, "run_times": ["HSE06 relaxation and search for lower electronic states in our DFT code, 3 runs (216 atoms): 26 to 37 s each on one H100.", "HSE06 in our DFT code: both charges' relaxations, the points of both curves, and the searches for lower electronic states (216 atoms): 294 s on one H100.", "HSE06 relaxation of the perfect supercell, and band edges in the primitive cell, in our DFT code (216 atoms): 23 s on one H200.", "HSE06 electron–phonon couplings with the band edges in our DFT code (216 atoms): 228 s on one H100.", "DD-r²SCAN in our DFT code: both charges' relaxations, the points of both curves, and the searches for lower electronic states (216 atoms): 465 s on one H100.", "DD-r²SCAN relaxation of the perfect supercell, and band edges in the primitive cell, in our DFT code (216 atoms): 19 s on one H200.", "HISS in our DFT code: both charges' relaxations, the points of both curves, and the searches for lower electronic states (216 atoms): 329 s on one H100.", "HISS relaxation of the perfect supercell, and band edges in the primitive cell, in our DFT code (216 atoms): 29 s on one H100.", "r²SCAN in our DFT code: both charges' relaxations, the points of both curves, and the searches for lower electronic states (216 atoms): 2,655 s on 32 vCPUs (AMD EPYC 9755).", "r²SCAN relaxation of the perfect supercell, and band edges in the primitive cell, in our DFT code (216 atoms): 34 s on 32 vCPUs (AMD EPYC)."]}